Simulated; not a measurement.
{"formula": "Ca2GeSe4", "space_group": "Pnma", "property": "spin–orbit splittings at the band edges", "method": {"name": "r²SCAN with spin–orbit coupling", "program": "dft", "known_error": "In our tests on 11 semiconductors with no atom heavier than tellurium, r²SCAN's split-off energies were typically 5% under the measured ones (in Carrier and Wei, arXiv:cond-mat/0403409), while its gaps are usually too narrow, and its spin splittings have had only one test against measurement (Sakano et al., arXiv:1205.3005)."}, "notes": ["The bands, and so the gap, were made self-consistent with spin–orbit coupling, with no atom moved.", "The crystal has an inversion, which with time reversal keeps every level twofold, so no band's spins are split.", "Coordinates of k are in the reciprocal axes of the conventional cell.", "The remaining notes are on the crystal's structure and ground state.", "The gap in r²SCAN+rVV10 is typically 20 to 30% too narrow, by our tests."], "caution": "Some of these results are doubtful; see the notes after them.", "structure": {"cell": {"a": 14.154, "b": 8.543, "c": 6.61}, "sites": [["Ca", "4a", 0, 0, 0], ["Ca", "4c", 0.2272, 0.25, 0.4786], ["Ge", "4c", 0.4077, 0.25, 0.9027], ["Se", "4c", 0.0622, 0.25, 0.7356], ["Se", "4c", 0.408, 0.25, 0.2557], ["Se", "8d", 0.1713, 0.5343, 0.2533]], "relaxed_in": "r²SCAN+rVV10", "starting_structure": "a guess, made by putting other elements into another crystal's structure, and relaxing or resizing it with learned potentials"}, "values": {"r²SCAN_gap_without_the_coupling_eV": 2.2, "r²SCAN_gap_with_the_coupling_eV": 2.07, "valence_top_at": "Γ", "conduction_bottom_at": "near k = (0, 0, 0.37)", "valence_spin_splitting_meV": 0, "valence_spin_splitting_coefficient_α_eV_Å": 0, "conduction_spin_splitting_meV": 0, "conduction_spin_splitting_coefficient_α_eV_Å": 0}, "ground_state": {"method": "r²SCAN+rVV10", "program": "dft", "energy_above_hull_meV_per_atom": 20, "magnetic_order": "none"}, "notes_on_the_results": {"notes": ["Without the coupling, the valence edge at Γ has three levels within 115 meV. With it, the second pair of levels there lies 71 meV lower than the first, and the third 366 meV lower. The closest fit to one threefold level has a split-off energy of 316 meV. That doesn't count as a value, since without the coupling another level lies only 140 meV beyond them, and may be among those pairs.", "Without the coupling, the conduction edge isn't a threefold level that lies clear of the other bands, so it gets no split-off energy.", "The remaining notes are on the crystal's structure and ground state.", "Learned potentials relaxed some other structures of this formula and put them higher, and DFT didn't calculate them, so one may still be lower."]}, "run_times": {"this_property": ["r²SCAN single point (28 atoms, 12 k-points): 21 s on 4 vCPUs (AMD EPYC).", "r²SCAN single point (28 atoms, 48 k-points): 16 s on 16 vCPUs (AMD EPYC).", "r²SCAN single point with band energies, 2 runs (28 atoms, 12 k-points): 28 s (bands at 31 k-points) and 65 s (bands at 81 k-points) on 16 vCPUs (AMD EPYC).", "r²SCAN+SOC single point with band energies (28 atoms, 12 k-points, with a search for the band edges over many further k-points): 41 s on 16 vCPUs (AMD EPYC).", "Together these used 41 vCPU-minutes."]}}